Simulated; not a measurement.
{"formula": "HgCd2Se2S", "space_group": "Cmc2_1", "property": "point defect", "of": {"defect": "In on Cd's site"}, "method": {"name": "HSE06 supercell at one k-point, with the atoms held where r²SCAN+rVV10 left them after a search in PBEsol, and corrected for its size", "program": "VASP 6.6.1, with our DFT code for the band gap and the permittivities, and pydefect 0.10.1 for the correction", "known_error": "Twenty donors' levels were 0.13 eV from measured ones on average, but the eight deeper than 0.1 eV were 0.3 off and the worst 1.2."}, "notes": ["Charges from +1 to −1 were calculated, in a supercell of 48 atoms whose images lie 10.2 Å apart. There, at one mean-value k-point, away from Γ, VASP relaxed eleven defect structures with PBEsol, and then, with r²SCAN+rVV10, the best at each charge that the defect held. A relaxation stops, often at its first step in the second functional, once it is predicted to gain under 4 meV more in the first or 8 meV in the second, and that gain is counted. One that runs out of steps may have up to 50 meV left. The size correction (after Kumagai and Oba) uses a static permittivity of 11.9 to 12.7 by axis.", "Only the nearest neighbours are listed, so longer bonds may be left out.", "A shallow level's depth isn't the hybrid's own, since the model takes its mass and permittivity from the study in r²SCAN.", "The remaining notes are on the crystal's structure and ground state.", "Without spin–orbit coupling, a narrow gap in r²SCAN+rVV10 of a compound of Sb, Te, Hg or Tl can be too wide as well as too narrow."], "caution": "Some of these results are doubtful; see the notes after them.", "values": {"host_band_gap_eV": 1.2, "stable_charges": [1, 0], "transition_levels": [{"charges": "+1/0", "above_valence_band_eV": 1.2, "below_conduction_band_eV": 0.0, "kind": "shallow donor"}]}, "structure": {"cell": {"a": 12.792, "b": 7.381, "c": 6.971}, "sites": [["Hg", "4a", 0, 0.1589, 0], ["Cd", "8b", 0.162, 0.328, 0.4823], ["Se", "8b", 0.166, 0.3331, 0.8616], ["S", "4a", 0, 0.1644, 0.3664]], "relaxed_in": "r²SCAN+rVV10", "starting_structure": "a calculated one from the Alexandria database"}, "ground_state": {"method": "r²SCAN+rVV10", "program": "our DFT code", "energy_above_hull_meV_per_atom": 29, "magnetic_order": "none"}, "notes_on_the_results": {"notes": ["VASP then ran HSE06 on two of the defect's structures and on the perfect cell, with the atoms held. Those are the states that were stable in r²SCAN or might become so, and the hybrid hasn't tested any other charge. The valence-band top is the perfect cell's highest level, moved by r²SCAN's step from its k-point to the true top, and the gap of 1.2 eV is HSE06's by our DFT code. These values leave out spin–orbit coupling, which narrows the ground state's gap by 0.07 eV.", "As the Fermi level rises through the gap, the defect's charge goes from +1 to 0. (+1/0) is shallow: no deeper state of its electron was found, and a hydrogen-like model with a calculated band mass of 0.094 free-electron masses binds it by under 0.01 eV. No negative state was found to be stable in the gap.", "Counting from the valence-band top, the study from r²SCAN+rVV10's energies, in the same gap, has (+1/0) shallow, under 0.01 eV from the conduction-band bottom by a hydrogen-like model.", "At a charge of +1, it has 1 S at 2.48 Å and 3 Se at 2.59 Å, where Cd had 1 S at 2.53 Å and 3 Se at 2.64 Å.", "In HSE06 some of the charge is in a band at a charge of 0, so that state is left out.", "At a charge of −1 the extra electrons spread widely from each of the search's usual starting structures that settled in PBEsol, whose conduction band lies too low. So four distorted starting structures were relaxed again at a k-point where that band lies 0.87 eV higher. The lowest structure that kept those electrons localised was relaxed in r²SCAN+rVV10 at the usual k-point, and kept them there too.", "These further numbers aren't settled. A state at a charge of 0 isn't counted, since some of the charge is in a band. If it is counted, then by HSE06's own states, at +1 and 0, (+1/0) lies 0.84 eV inside the conduction band. The energy of so spread an electron depends on the cell. At its one k-point, the perfect crystal's lowest empty level lies 1.14 eV above the conduction-band bottom, and the electron gains up to 0.10 eV by exchange with itself."]}, "run_times": {"this_property": ["Our DFT code, r²SCAN single point, 2 runs (12 atoms): 11 s (36 k-points) and 65 s (120 k-points) on 4 vCPUs.", "Our DFT code, r²SCAN single point with band energies (12 atoms, 72 k-points, bands at 84 k-points): 24 s on 16 vCPUs (AMD EPYC).", "Our DFT code, r²SCAN single point with band energies, 2 runs (12 atoms, bands at 4 k-points): 29 s (64 k-points) and 42 s (72 k-points) on 4 vCPUs.", "Our DFT code, HSE06 single point (12 atoms, 60 k-points): 2.4 min on 16 vCPUs (AMD EPYC).", "Our DFT code, r²SCAN DFPT Γ-point phonons, permittivity and Born charges with their ground state (12 atoms, 120 k-points, further k-points of its own for the field's response): 3.2 min on 16 vCPUs (AMD EPYC).", "pydefect, finite-size charge corrections, 12 runs: 2 s each on 4 vCPUs, summing to 24 s.", "Its runs, timed or not, include those on the perfect crystal, and the semilocal search for the defect's structures."]}}